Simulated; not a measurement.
{"formula": "ScTaPt4", "space_group": "C2/m", "property": "orbital make-up of the electronic states", "method": {"name": "r²SCAN, with Löwdin's projections of the states", "program": "our DFT code", "known_error": "In our tests on 61 crystals, our DFT code and VASP agreed within 0.05 eV on a centre and 1 point on a share nine times in ten, but another choice of orbitals often changes a share by 10 to 60% of itself, and typically moves a centre by 0.1 eV, or by 0.3 for an early metal's d and 0.7 for a metal's p."}, "notes": ["Our DFT code projects the states on free atoms' orbitals, made orthogonal by Löwdin's method, and our own script averages over energy, so counts and shares are approximate.", "A shell's centre is the mean energy of the middle 80% of its filled states, over all its element's atoms, and its marks are the means around their 10% and 90% points. Its count includes its share of the bonds, so a formally empty shell has one too.", "Energies are from the Fermi level, and states are counted down to −12 eV, or −17 for Sc 3d and Ta 5d. A shell may have gaps between its marks, so its centre is a mean and needn't be a level. Weight in a distant band can pull a mark far out, and the centre too.", "Densities of states are of both spins, and are converged to about 5%, except beside narrow peaks and in dips. Those at the Fermi level are averaged over about 0.1 eV, so beside a steep edge they take in its tail.", "The rest of the states lies in shells that aren't named, such as most elements' outer s, or in no orbital, as between the atoms. Most metals' empty p shells aren't projected on, so their neighbours' counts and shares take in part of that weight.", "The d shell of Sc is wide enough to take in part of the neighbours' states, so its weight in the filled states and at the Fermi level can be too high.", "These states are calculated without spin–orbit coupling, which would split Pt 5d and Ta 5d."], "values": {"filled_shells": {"Sc 3d": {"electrons_per_atom": 1.8, "centre_eV": -2.65, "lower_mark_eV": -5.6, "upper_mark_eV": -0.4}, "Ta 5d": {"electrons_per_atom": 3.8, "centre_eV": -3.26, "lower_mark_eV": -6.1, "upper_mark_eV": -0.5}, "Pt 5d": {"electrons_per_atom": 9.0, "centre_eV": -3.49, "lower_mark_eV": -5.7, "upper_mark_eV": -1.2}}, "states_at_the_fermi_level_per_eV_per_atom": 0.54, "mean_states_per_eV_per_atom_in_ranges_from_the_fermi_level": {"−1.5 to 0 eV": 0.9, "−0.3 to 0 eV": 0.51, "0 to 0.3 eV": 0.54, "0 to 1.5 eV": 0.48}, "shares_at_the_fermi_level_percent": {"Ta 5d": 31, "Pt 5d": 31, "Sc 3d": 15, "the rest": 22}, "states_at_the_fermi_level_per_eV_per_atom_of_its_element": {"Sc 3d": 0.49, "Ta 5d": 1.02, "Pt 5d": 0.25}}, "structure": {"cell": {"a": 9.507, "b": 2.896, "c": 7.704, "beta": 113.88}, "sites": [["Sc", "2a", 0, 0, 0], ["Ta", "2c", 0, 0, 0.5], ["Pt", "4i", 0.3362, 0, 0.1734], ["Pt", "4i", 0.3378, 0, 0.6645]], "relaxed_in": "r²SCAN", "starting_structure": "a calculated one from the Alexandria database"}, "ground_state": {"method": "r²SCAN", "program": "our DFT code", "energy_above_hull_meV_per_atom": 104, "magnetic_order": "none"}, "notes_on_the_results": {"notes": ["Within 1.5 eV of the Fermi level the density of states, per eV and atom and averaged over about 0.1 eV, is highest (1.59) at −1.35 eV. Within 1.5 eV of the Fermi level it is lowest (0.37) at +0.95 eV."]}, "run_times": {"this_property": ["Our DFT code, r²SCAN single point with density of states (6 atoms, 13×13×13 k-mesh, 24×24×24 k-mesh for the density of states): 55 s on 16 vCPUs (AMD EPYC)."]}}